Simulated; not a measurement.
{"formula": "SrMgSnSe4", "space_group": "Fdd2", "property": "relaxed structure and ground state", "method": {"name": "r²SCAN0", "program": "dft", "in_general": "The crystal is relaxed with density functional theory in a plane-wave PAW code, using r²SCAN0, a hybrid of r²SCAN with a quarter of exact exchange, with spin. DFT starts from a learned potential's guess (PET-MAD or PET-OMat) where that lies near the starting structure, and from the starting structure too where the guess goes far. A few collinear magnetic orders are tried wherever a moment survives, and the relaxation keeps the starting symmetry unless such an order lowers it. All this is at 0 K, for perfectly ordered crystals, without zero-point energy, spin–orbit coupling, a Hubbard U or long-range dispersion forces. Here r²SCAN relaxes each crystal first and searches its magnetic orders. r²SCAN0 then relaxes it again on a coarser k-mesh, and its energy is corrected to the usual mesh by the change that r²SCAN shows between the two. In HSE06, where we tested it, that leaves an error of about 2 meV per atom in an insulator, and up to 20 in a metal. Where both functionals give a crystal no moments and a gap of over 0.15 eV, and r²SCAN shows that the coarser mesh displaces its structure, that is corrected in the same way.", "caveats": ["Here k is in the reciprocal axes of the conventional cell. r²SCAN0 is meant for wide gaps. In our tests, those that it put under 5 eV were 0.8 eV too wide on average."]}, "values": {"volume_Å3_per_atom": 29.0, "density_g_per_cm3": 4.47, "formation_energy_eV_per_atom": -1.364, "band_gap_eV": 3.91, "least_direct_gap_eV": 3.91, "magnetic_order": "none"}, "structure": {"cell": {"a": 21.904, "b": 22.058, "c": 13.444}, "sites": [["Sr", "8a", 0, 0, 0], ["Sr", "8a", 0, 0, 0.4961], ["Sr", "16b", 0.0019, 0.2474, 0.9976], ["Mg", "16b", 0.0735, 0.3745, 0.2828], ["Mg", "16b", 0.112, 0.3763, 0.7501], ["Sn", "16b", 0.0694, 0.1252, 0.2068], ["Sn", "16b", 0.1147, 0.1246, 0.7473], ["Se", "16b", 0.0315, 0.1234, 0.8741], ["Se", "16b", 0.0316, 0.3757, 0.6155], ["Se", "16b", 0.0391, 0.3743, 0.1021], ["Se", "16b", 0.0408, 0.1267, 0.3867], ["Se", "16b", 0.1229, 0.2132, 0.6294], ["Se", "16b", 0.1234, 0.0379, 0.6257], ["Se", "16b", 0.1238, 0.0362, 0.1297], ["Se", "16b", 0.1238, 0.2132, 0.1266]], "relaxed_in": "r²SCAN0", "starting_structure": "a measured one from the Crystallography Open Database", "before_relaxation": {"space_group": "Fdd2", "cell": {"a": 21.76, "b": 21.858, "c": 13.406}, "sites": [["Sr", "8a", 0, 0, 0], ["Sr", "8a", 0, 0, 0.4958], ["Sr", "16b", 0.002, 0.2473, 0.9963], ["Mg", "16b", 0.0738, 0.3746, 0.2809], ["Mg", "16b", 0.1118, 0.3765, 0.7493], ["Sn", "16b", 0.0693, 0.1251, 0.2063], ["Sn", "16b", 0.1148, 0.1246, 0.7467], ["Se", "16b", 0.0317, 0.1232, 0.875], ["Se", "16b", 0.0323, 0.3758, 0.614], ["Se", "16b", 0.0377, 0.3743, 0.1014], ["Se", "16b", 0.0395, 0.1267, 0.3861], ["Se", "16b", 0.1225, 0.2146, 0.6289], ["Se", "16b", 0.1234, 0.037, 0.6249], ["Se", "16b", 0.1241, 0.0352, 0.1288], ["Se", "16b", 0.1236, 0.2144, 0.1262]]}}, "measured": ["Measured at an unlisted temperature: a = 21.760 Å, b = 21.858 Å and c = 13.406 Å (Assoud et al., Chemistry of Materials, 2004; COD 4000405). The relaxed volume is 1.9% larger. In the measured cell, the relaxed fractional coordinates put every atom within 0.04 Å of its measured place."], "notes_on_the_results": {"notes": ["Relaxed SrMgSnSe₄: space group Fdd2, 56 atoms in the primitive cell, 29.00 Å³ per atom, 4.47 g/cm³", "Neighbours: Sr1, Sr2 and Sr3 have 8 Se at 3.23 to 3.37 Å. Mg1 and Mg2 have 4 Se at 2.53 to 2.62 Å [MgSe₄, with angles of 96 to 127°]. Sn1 and Sn2 have 4 Se at 2.49 to 2.54 Å [SnSe₄, with angles of 100 to 122°]. Se1, Se2, Se3, Se4, Se5, Se6, Se7 and Se8 have 1 Sn at 2.49 to 2.54 Å, 1 Mg at 2.53 to 2.62 Å and 2 Sr at 3.23 to 3.37 Å. The shortest Mg–Sn distance is 3.31 Å.", "Formation energy: −1.364 eV per atom, from fcc Sr (space group Fm-3m, ferromagnetic in the lowest state that our search found in r²SCAN0, unlike the real metal), hcp Mg (space group P6_3/mmc), grey Sn (space group Fd-3m) and trigonal Se (space group P3_121).", "Magnetism: no moments.", "r²SCAN had relaxed the crystal to 29.27 Å³ per atom.", "Band gap (r²SCAN0): 3.91 eV, direct, at Γ. On this structure r²SCAN's gap is 2.53 eV, from a point near k = (0.67, 0, 0) to Γ, and its least direct gap is 2.55 eV. Here k is in the reciprocal axes of the conventional cell. r²SCAN0 is meant for wide gaps. In our tests, those that it put under 5 eV were 0.8 eV too wide on average."]}, "run_times": {"this_calculation": ["The learned potential PET-MAD, first guess at the structure, which DFT may not use (56 atoms): 12 s on 4 vCPUs (Intel Xeon).", "r²SCAN single point, 3 runs (56 atoms): from 58 s to 1.8 min (both of those: 3×3×3 k-mesh) on 16 vCPUs, summing to 3.8 min.", "r²SCAN single point (56 atoms, 4 k-points): 84 s on 4 vCPUs (Intel Xeon).", "r²SCAN relaxation (56 atoms, 9 k-points, 5 steps): 45 s on 16 vCPUs (AMD EPYC).", "r²SCAN0 relaxation (56 atoms, 4 k-points, 5 steps): 2.9 min on 32 vCPUs (AMD EPYC).", "r²SCAN single point with band energies, 2 runs (56 atoms, 9 k-points): 53 s (bands at 13 k-points) and 6.3 min (bands at 28 k-points) on 16 vCPUs.", "r²SCAN0 single point with band energies (56 atoms, 4 k-points, bands at 2 k-points): 4.9 min on 32 vCPUs (Intel Xeon).", "Together these used 7.4 vCPU-hours."]}}